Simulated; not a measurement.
{"formula": "CaSnO3", "space_group": "Pnma", "property": "doping limits", "method": {"name": "r²SCAN supercells of the charged native defects, at one k-point, corrected for their size, and set against HSE06's band edges", "program": "VASP 6.6.1, with our DFT code for the band edges and the permittivity, and pydefect 0.10.1 for the correction", "known_error": "Where two crystals' limits differed by 0.75 eV or more, the one with the lower value had reached the higher measured carrier density in 26 of 26 p-type pairs, mostly against three oxides, and 36 of 47 n-type ones, and in wide gaps the limits can be too hopeful by 0.7 eV or more."}, "notes": ["The limits are from vacancies of Ca, Sn and O; interstitial Ca, Sn and O; the antisites O on Ca, O on Sn, Ca on O, Sn on O, Sn on Ca and Ca on Sn. Net charges are in brackets, with any spin. With its electrons paired, each is taken at its usual charges, or, if it has none, at growing charges of both signs, up to one that is too great for it, and beyond 4 only as far as its ions' full charges lead. Unpaired electrons are tried where one of those states has a level for them. A listed state needn't be the defect's stable one anywhere in the gap, and at a high charge may include carriers that the host traps beside it. The supercell has 80 atoms, and its images lie 11.0 Å apart. There, at one mean-value k-point, away from Γ, VASP relaxed 95 defect structures with PBEsol, and then, with r²SCAN, each defect's best at each charge that it held. A relaxation stops, often at its first step in the second functional, once it is predicted to gain under 4 meV more in the first or 8 meV in the second, and that gain is counted. One that runs out of steps may have up to 50 meV left. The size correction (after Kumagai and Oba) uses a static permittivity of 14 to 21 by axis.", "A limit is the Fermi level at which the first of these native defects costs nothing, and says nothing of whether a dopant dissolves or is shallow.", "The remaining notes are on the crystal's structure and ground state.", "The gap in r²SCAN is typically 20 to 30% too narrow, by our tests."], "caution": "Some of these results are doubtful; see the notes after them.", "values": {"host_band_gap_eV": 4.19, "p_type_limit_above_valence_band_eV": 1.41, "n_type_limit_below_conduction_band_eV": -0.36, "growth_for_these_limits": "the best for each doping"}, "structure": {"cell": {"a": 5.684, "b": 7.894, "c": 5.513}, "sites": [["Ca", "4c", 0.0533, 0.25, 0.4859], ["Sn", "4a", 0, 0, 0], ["O", "4c", 0.4614, 0.25, 0.6036], ["O", "8d", 0.2013, 0.5543, 0.6979]], "relaxed_in": "r²SCAN", "starting_structure": "a measured one from the Crystallography Open Database"}, "ground_state": {"method": "r²SCAN", "program": "our DFT code", "energy_above_hull_meV_per_atom": 0, "magnetic_order": "none"}, "notes_on_the_results": {"notes": ["Aligned by the mean electrostatic potential, HSE06's valence-band top lies 0.80 eV below r²SCAN's, and its conduction-band bottom 0.11 eV above r²SCAN's, whose gap is 3.27 eV with the supercell's settings. These values leave out spin–orbit coupling, which hardly changes the ground state's gap. The chemical potentials are bounded by the crystal's competing phases, calculated in our DFT code with r²SCAN at 0 K, and by O₂ at 1000 K and 1 bar, with free energies from CODATA and the NIST-JANAF tables. Any lower form of its own formula is ignored.", "p-type limit: 1.41 eV, counted from the valence-band top into the gap. With the Fermi level there, Sn on Ca (2+) costs nothing. This is in the growth that favours p-type doping most, with chemical potentials, counted from the elements at 0 K, of −5.52 eV for Ca, −3.68 eV for Sn and −1.10 eV for O, in equilibrium with O₂ gas at 1000 K and 1 bar and solid Ca₂SnO₄ from the Materials Project.", "In that growth, with the Fermi level at the valence-band top, the formation energies, in the order in which the donors would pin it, are −2.82 eV for Sn on Ca (2+), −2.11 eV for the O vacancy (2+), −2.09 eV for Sn on O (6+), −0.97 eV for interstitial Sn (4+), −0.86 eV for Ca on O (4+), −0.19 eV for Sn on O (5+, spin 1/2), 0.31 eV for Sn on O (4+), 0.79 eV for interstitial Ca (2+), 1.47 eV for Ca on O (3+, spin 1/2), 1.68 eV for interstitial Sn (3+, spin 1/2), 0.66 eV for Sn on Ca (+, spin 1/2), 0.75 eV for the O vacancy (+, spin 1/2), 3.24 eV for Sn on O (3+, spin 1/2), 5.17 eV for O on Sn (3+, spin 3/2), 4.10 eV for interstitial Sn (2+), 4.32 eV for O on Ca (2+, spin 1), 4.65 eV for Ca on O (2+), 5.77 eV for Sn on O (2+), 6.12 eV for O on Sn (2+, spin 1), 4.97 eV for O on Ca (+, spin 1/2), 7.35 eV for O on Sn (+, spin 3/2) and 8.15 eV for Ca on O (+, spin 1/2). Sn on Ca (2+) has 8 O at 2.11 to 2.85 Å, where Ca had 8 O at 2.32 to 2.80 Å.", "n-type limit: −0.36 eV, counted from the conduction-band bottom into the gap, and so inside the band. Only with the Fermi level there would the Ca vacancy (2−) and Ca on Sn (2−) cost nothing. In a gap this wide, the error in that edge leaves it open whether n-type doping is hindered. This is in the growth that favours n-type doping most, with chemical potentials, counted from the elements at 0 K, of −3.90 eV for Ca, 0.00 eV for Sn and −2.87 eV for O, in equilibrium with elemental Sn.", "In that growth, with the Fermi level at the conduction-band bottom, the formation energies, in the order in which the acceptors would pin it, are 0.72 eV for the Ca vacancy (2−), 0.72 eV for Ca on Sn (2−), 2.74 eV for the Sn vacancy (4−), 6.54 eV for O on Sn (6−), 4.96 eV for O on Ca (4−), 7.02 eV for O on Sn (5−, spin 1/2), 4.78 eV for the Sn vacancy (3−, spin 1/2), 3.24 eV for interstitial O (2−), 5.31 eV for O on Ca (3−, spin 1/2), 7.46 eV for O on Sn (4−), 8.31 eV for O on Sn (3−, spin 1/2), 5.71 eV for O on Ca (2−), 3.43 eV for Ca on Sn (−, spin 1/2), 3.45 eV for the Ca vacancy (−, spin 1/2), 4.25 eV for interstitial O (−, spin 1/2), 9.79 eV for O on Sn (2−, spin 1), 7.24 eV for O on Ca (−, spin 1/2) and 11.80 eV for O on Sn (−, spin 1/2). Around the Ca vacancy (2−), its 8 nearest O (at first 2.32 to 2.80 Å away) move about 0.15 Å outwards.", "HSE06 often falls short in a gap this wide. DD-RSH-CAM, a hybrid whose exact exchange follows the crystal's screening in r²SCAN, puts the band edges 5.5 eV apart, by our DFT code and without spin–orbit coupling. In oxides that is often 0.5 eV or more too wide. With its edges in place of HSE06's, the same defects would give a p-type limit of 2.41 eV and an n-type limit of −0.05 eV. In our tests on four oxides and nitrides, published n-type limits lay within about 0.2 eV of DD-RSH-CAM's, and three p-type ones between the two hybrids'.", "Interstitial Ca (3+), O on Ca (4+), O on Ca (3+) and O on Sn (4+) are left out, since each doesn't hold that charge here, and takes electrons from the valence band or from distant atoms. Ca on O (2−), Ca on O (−), Sn on O (2−) and Sn on O (−) are left out, since each doesn't hold that charge here, and gives electrons to the conduction band or to distant atoms. Whether a defect holds a charge was tested only in PBEsol or r²SCAN, so a state that is left out might be held with the Fermi level between r²SCAN's band edge and HSE06's. The n-type limit lies beyond r²SCAN's own band edge, so such a state could pin the Fermi level sooner."]}, "run_times": {"this_property": ["Our DFT code, r²SCAN single point (20 atoms, 36 k-points): 11 s on 4 vCPUs (AMD EPYC).", "Our DFT code, HSE06 single point with band energies (20 atoms, 24 k-points, bands at 3 k-points): 56 s on 16 vCPUs (AMD EPYC).", "Our DFT code, r²SCAN single point with band energies (20 atoms, 90 k-points, bands at 4 k-points): 15 s on 4 vCPUs (AMD EPYC).", "Our DFT code, r²SCAN DFPT Γ-point phonons, permittivity and Born charges with their ground state (20 atoms, 36 k-points, further k-points of its own for the field's response): 36 s on 16 vCPUs (AMD EPYC).", "pydefect, finite-size charge corrections, 141 runs: 1 to 3 s each on 4 vCPUs, summing to 4.9 min.", "Our DFT code, r²SCAN DFPT permittivity and Born charges with their ground state (20 atoms, 36 k-points, further k-points of its own for the field's response): 19 s on 16 vCPUs (AMD EPYC).", "Our DFT code, RPA@r²SCAN dielectric matrix at one q-point with its ground state (20 atoms, 2 k-points, 1,032 empty bands, 150 eV screening cutoff): 15 s on 16 vCPUs (AMD EPYC).", "Our DFT code, DD-RSH-CAM single point (20 atoms, 24 k-points): 42 s on 16 vCPUs (AMD EPYC).", "Our DFT code, DD-RSH-CAM's screened stand-in single point with band energies (20 atoms, 24 k-points, bands at 3 k-points): 63 s on 16 vCPUs (AMD EPYC).", "Its runs, timed or not, include those on the perfect crystal, and any on an element, but not those behind its hull of competing phases."]}}